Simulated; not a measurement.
{"formula": "CsI", "space_group": "Pm-3m", "property": "relaxed structure and ground state", "method": {"name": "HSEsol", "program": "dft", "in_general": "The crystal is relaxed with density functional theory in a plane-wave PAW code, using HSEsol, a hybrid of PBEsol with a quarter of exact exchange at short range, with spin. DFT starts from a learned potential's guess (PET-MAD or PET-OMat) where that lies near the starting structure, and from the starting structure too where the guess goes far. A few collinear magnetic orders are tried wherever a moment survives, and the relaxation keeps the starting symmetry unless such an order lowers it. All this is at 0 K, for perfectly ordered crystals, without zero-point energy, spin–orbit coupling, a Hubbard U or long-range dispersion forces. Here r²SCAN relaxes each crystal first and searches its magnetic orders. HSEsol then relaxes it again on a coarser k-mesh, and its energy is corrected to the usual mesh by the change that r²SCAN shows between the two. In HSE06, where we tested it, that leaves an error of about 2 meV per atom in an insulator, and up to 20 in a metal. Where both functionals give a crystal no moments and a gap of over 0.15 eV, and r²SCAN shows that the coarser mesh displaces its structure, that is corrected in the same way.", "caveats": ["Spin–orbit coupling, which is left out, may narrow this gap. In our tests on 207 iodides, pooled over methods from PBE and r²SCAN to hybrids and G₀W₀, it took 0.2 eV off the gap in the median, and up to 0.5.", "HSEsol keeps HSE06's screening length, which HSE06's authors chose partly by its agreement with 13 solids' measured band gaps, and this crystal may have been among them."]}, "structure": {"cell": {"a": 4.537}, "sites": [["Cs", "1a", 0, 0, 0], ["I", "1b", 0.5, 0.5, 0.5]], "relaxed_in": "HSEsol", "starting_structure": "a measured one from the Crystallography Open Database", "before_relaxation": {"space_group": "Pm-3m", "cell": {"a": 4.567}, "sites": [["Cs", "1a", 0, 0, 0], ["I", "1b", 0.5, 0.5, 0.5]]}}, "values": {"volume_Å3_per_atom": 46.7, "density_g_per_cm3": 4.62, "formation_energy_eV_per_atom": -1.689, "band_gap_eV": 4.8, "least_direct_gap_eV": 4.89, "magnetic_order": "none"}, "measured": ["Measured at an unlisted temperature: a = 4.567 Å (Wyckoff, Crystal Structures, volume 1, 1963; COD 9008790). The relaxed volume is 2.0% smaller."], "notes_on_the_results": {"notes": ["Relaxed CsI: space group Pm-3m, 2 atoms in the primitive cell, 46.70 Å³ per atom, 4.62 g/cm³", "Neighbours: Cs has 8 I at 3.93 Å [CsI₈ cube]. I has 8 Cs at 3.93 Å.", "Formation energy: −1.689 eV per atom, from bcc Cs (space group Im-3m) and solid I₂ (space group Cmce).", "Magnetism: no moments.", "r²SCAN had relaxed the crystal to 49.01 Å³ per atom.", "Band gap (HSEsol): 4.80 eV, indirect, from M to Γ. The least direct gap is 4.89 eV, at Γ. Spin–orbit coupling, which is left out, may narrow this gap. In our tests on 207 iodides, pooled over methods from PBE and r²SCAN to hybrids and G₀W₀, it took 0.2 eV off the gap in the median, and up to 0.5. On this structure r²SCAN's gap is 4.60 eV, and its least direct gap is 4.68 eV."]}, "run_times": {"this_calculation": ["r²SCAN single point, 3 runs (2 atoms): from 1 s (32 k-points) to 2 s (500 k-points) on 4 vCPUs (Intel Xeon), summing to 5 s.", "r²SCAN relaxation, 2 runs (2 atoms): 3 s (5×5×5 k-mesh, 4 steps) and 3 s (500 k-points, 2 steps) on 4 vCPUs (Intel Xeon).", "HSEsol relaxation (2 atoms, 32 k-points, 5 steps): 11 s on 16 vCPUs (Intel Xeon).", "r²SCAN single point with band energies, 2 runs (2 atoms, 5×5×5 k-mesh): 1 s (bands at 20 k-points) and 5 s (bands at 51 k-points) on 4 vCPUs (Intel Xeon).", "HSEsol single point with band energies (2 atoms, 54 k-points, bands at 1 k-point): 5 s on 16 vCPUs (Intel Xeon).", "Together these used 5.4 vCPU-minutes."]}}